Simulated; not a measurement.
{"formula": "Lu2ZrO5", "space_group": "Cmcm", "property": "self-trapping of a carrier as a small polaron", "of": {"carrier": "hole"}, "method": {"name": "r²SCAN supercell at one k-point, searched from several distortions in PBEsol, with the carrier's self-interaction avoided by taking its energy from an orbital of the distorted, neutral cell and its forces from a run with a twentieth of it, and corrected for the cell's size", "program": "VASP 6.6.1, with our DFT code for the permittivities, and pydefect 0.10.1 for the correction", "known_error": "In 34 cases in oxides and halides, of which only three were free holes, it agreed with measurement on whether a carrier traps itself."}, "notes": ["The remaining notes are on the crystal's structure and ground state.", "The gap in r²SCAN is typically 20 to 30% too narrow, by our tests."], "structure": {"cell": {"a": 4.059, "b": 10.937, "c": 10.772}, "sites": [["Lu", "8f", 0, 0.1397, 0.0641], ["Zr", "4c", 0, 0.8201, 0.25], ["O", "4c", 0, 0.2556, 0.25], ["O", "8f", 0, 0.0481, 0.6182], ["O", "8f", 0, 0.2948, 0.5828]], "relaxed_in": "r²SCAN", "starting_structure": "a calculated one, made by putting other elements into a structure from the Materials Project or the Crystallography Open Database and relaxing it with the learned potential PET-OMat"}, "values": {"trapping_energy_eV": null}, "ground_state": {"method": "r²SCAN", "program": "our DFT code", "energy_above_hull_meV_per_atom": 37, "magnetic_order": "none"}, "notes_on_the_results": {"notes": ["The supercell has 80 atoms, and its images lie 10.8 Å apart. In that cell, at one mean-value k-point, away from Γ, VASP relaxed six starting distortions with PBEsol, and then with r²SCAN the two lowest that stayed localised. In r²SCAN, at that k-point, the undistorted cell's highest filled orbital is 67% on O and 33% on Lu, counting only what lies within spheres about the atoms. The hole's level is the energy of the highest filled orbital of the distorted, neutral cell.", "Self-trapping energy: not settled, since r²SCAN puts Lu's 4f levels so high that they make much of the valence-band top, from which the hole's energy is counted.", "In the lowest state whose relaxation finished in r²SCAN, the hole traps itself and gains 0.35 eV over a free one at the valence-band top, and its level lies 1.24 eV above that edge. These numbers, and the structure below, are only for information and may be wrong.", "The carrier is shared by two O, which close from 2.83 to 2.65 Å and hold 45% and 18% of its orbital.", "These energies already include pydefect's correction for the cell's small size, mostly for the ions' polarisation beyond it. It lowers the hole's energy by 0.33 eV and deepens its level by 0.65 eV, but those parts depend on the supercell. The correction uses a high-frequency permittivity of 3.6 to 3.8 by axis, and a static permittivity of 9.3 to 15.4 by axis."]}, "run_times": {"this_property": ["Our DFT code, r²SCAN single point (16 atoms, 48 k-points): 6 s on 4 vCPUs (AMD EPYC 9R45).", "Our DFT code, r²SCAN DFPT Γ-point phonons, permittivity and Born charges with their ground state (16 atoms, 48 k-points, further k-points of its own for the field's response): 3.4 min on 4 vCPUs (Intel Xeon Platinum 8488C).", "pydefect, finite-size charge corrections, 8 runs: 2 to 5 s each on 4 vCPUs (AMD EPYC), summing to 28 s."]}}